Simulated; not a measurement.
{"formula": "C10H10CuN6O6", "space_group": "P-1", "property": "electric field gradients and quadrupole couplings", "method": {"name": "r²SCAN+rVV10", "program": "dft", "known_error": "In our tests on 74 crystals, none a known magnet or with a U, 83 quadrupole couplings lay typically 10% from the measured ones, but small ones can be far off, and in four salts with nearly degenerate d orbitals Fe's Mössbauer splittings were mostly 1.6 to 3 times too large."}, "notes": ["The gradients are for atoms at rest. Vzz is the tensor's principal value of largest size. A coupling is the size of eQVzz/h, for the isotope's tabulated quadrupole moment Q (Stone, IAEA, INDC(NDS)-0833, 2021). A site's number counts its element's sites in the structure's order.", "The gradients are those of the magnetic state, whose order, uneven filling of the orbitals or slight distortion can give a site a gradient or an asymmetry that the structure's symmetry forbids. Where it makes a site's atoms differ, the largest is given. An NQR line leaves out the hyperfine field of that order, which would split it.", "Our tests had no ²H, and no ¹⁴N in a molecule. Where water or a CH₃, NH₃ or NH₄ group turns, a measured coupling is an average, and can be far smaller.", "The remaining notes are on the crystal's structure and ground state.", "Without a U, the gap in r²SCAN+rVV10 of a compound with moments on an open d shell can be several times too narrow.", "r²SCAN+rVV10 can choose the wrong magnetic order, or give one to a crystal that really has none."], "caution": "Some of these results are doubtful; see the notes after them.", "structure": {"cell": {"a": 5.801, "b": 7.088, "c": 9.143, "alpha": 82.81, "beta": 82.81, "gamma": 68.45}, "sites": [["Cu", "1a", 0, 0, 0], ["C", "2i", 0.0056, 0.4301, 0.5678], ["C", "2i", 0.1259, 0.3032, 0.8078], ["C", "2i", 0.1132, 0.824, 0.3067], ["C", "2i", 0.1365, 0.4336, 0.6839], ["C", "2i", 0.2413, 0.9715, 0.304], ["O", "2i", 0.1574, 0.7496, 0.8936], ["O", "2i", 0.4584, 0.8267, 0.9566], ["O", "2i", 0.4597, 0.4386, 0.1657], ["N", "2i", -0.0038, 0.8256, 0.1873], ["N", "2i", 0.1169, 0.6982, 0.4273], ["N", "2i", 0.3942, 0.7094, 0.8944], ["H", "2i", 0.1039, 0.1215, 0.3256], ["H", "2i", 0.2171, 0.2998, 0.9053], ["H", "2i", 0.2391, 0.5341, 0.6796], ["H", "2i", 0.3396, 0.9876, 0.1963], ["H", "2i", 0.37, 0.9222, 0.3901]], "relaxed_in": "r²SCAN+rVV10", "starting_structure": "a measured one from the Crystallography Open Database"}, "values": {"sites": {"Cu": {"Vzz_1e21_V_per_m2": -7.73, "asymmetry": 0.67, "Vzz_axis": "at 86° to its shortest bond (to O)", "isotope": "63Cu", "quadrupole_coupling_size_MHz": 41.1, "highest_NQR_line_MHz": 22.0}, "C1": {"Vzz_1e21_V_per_m2": 3.41, "asymmetry": 0.41}, "C2": {"Vzz_1e21_V_per_m2": 4.02, "asymmetry": 0.76}, "C3": {"Vzz_1e21_V_per_m2": 3.18, "asymmetry": 0.84}, "C4": {"Vzz_1e21_V_per_m2": 3.24, "asymmetry": 0.22}, "C5": {"Vzz_1e21_V_per_m2": 1.19, "asymmetry": 0.28}, "O1": {"Vzz_1e21_V_per_m2": 21.5, "asymmetry": 0.22, "isotope": "17O", "quadrupole_coupling_size_MHz": 13.3, "highest_NQR_line_MHz": 3.95}, "O2": {"Vzz_1e21_V_per_m2": 21.0, "asymmetry": 0.83, "isotope": "17O", "quadrupole_coupling_size_MHz": 13.0, "highest_NQR_line_MHz": 3.54}, "O3": {"Vzz_1e21_V_per_m2": -20.8, "asymmetry": 0.96, "isotope": "17O", "quadrupole_coupling_size_MHz": 12.9, "highest_NQR_line_MHz": 3.43}, "N1": {"Vzz_1e21_V_per_m2": -5.16, "asymmetry": 0.07, "isotope": "14N", "quadrupole_coupling_size_MHz": 2.55, "highest_NQR_line_MHz": 1.96}, "N2": {"Vzz_1e21_V_per_m2": -9.45, "asymmetry": 0.2, "isotope": "14N", "quadrupole_coupling_size_MHz": 4.67, "highest_NQR_line_MHz": 3.74}, "N3": {"Vzz_1e21_V_per_m2": 0.9, "asymmetry": 0.15, "isotope": "14N", "quadrupole_coupling_size_MHz": 0.445, "highest_NQR_line_MHz": 0.35}, "H1": {"Vzz_1e21_V_per_m2": 2.76, "asymmetry": 0.04, "isotope": "2H", "quadrupole_coupling_size_MHz": 0.19, "highest_NQR_line_MHz": 0.145}, "H2": {"Vzz_1e21_V_per_m2": 2.64, "asymmetry": 0.07, "isotope": "2H", "quadrupole_coupling_size_MHz": 0.183, "highest_NQR_line_MHz": 0.14}, "H3": {"Vzz_1e21_V_per_m2": 2.86, "asymmetry": 0.03, "isotope": "2H", "quadrupole_coupling_size_MHz": 0.198, "highest_NQR_line_MHz": 0.15}, "H4": {"Vzz_1e21_V_per_m2": 2.72, "asymmetry": 0.05, "isotope": "2H", "quadrupole_coupling_size_MHz": 0.188, "highest_NQR_line_MHz": 0.143}, "H5": {"Vzz_1e21_V_per_m2": 2.85, "asymmetry": 0.03, "isotope": "2H", "quadrupole_coupling_size_MHz": 0.197, "highest_NQR_line_MHz": 0.149}}}, "ground_state": {"method": "r²SCAN+rVV10", "program": "dft", "energy_above_hull_meV_per_atom": 442, "magnetic_order": "ferromagnetic", "kind_of_order_is_decided_in_this_method": false}, "notes_on_the_results": {"notes": ["By Löwdin's projections, Cu's d orbitals hold 9.33 electrons, and dxy + dx²−y² − (dxz + dyz)/2 − dz² is −0.56, with z along the axis of Vzz. These counts move charge from anions to cations, so they compare only between sites with like neighbours, and to about 0.03 electron. A positive imbalance makes Vzz more positive, but uneven p orbitals, which aren't counted, often outweigh it.", "Where the asymmetry is near 1, Vzz's sign and axis say little.", "The remaining notes are on the crystal's structure and ground state.", "Its volume ends 11% smaller than in the measured structure from which it began. The calculation leaves out thermal and zero-point expansion.", "The magnetic order is undecided, since the lowest states are too close to rank with confidence."]}, "run_times": {"this_property": ["r²SCAN+rVV10 single point with electric field gradients (33 atoms, 144 k-points, spin-polarised): 54 s on 16 vCPUs (AMD EPYC).", "r²SCAN+rVV10 single point (33 atoms, 144 k-points, spin-polarised): 1.7 min on 16 vCPUs (AMD EPYC).", "Together these used 42 vCPU-minutes."]}}